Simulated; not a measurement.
{"formula": "PuReB2", "space_group": "Pnma", "property": "altermagnetism and spin splitting", "method": {"name": "r²SCAN", "program": "dft", "known_error": "Its classing of a given order agreed with a second analysis for all 137 antiferromagnets in our tests, so it is as sure as the calculated order and structure."}, "notes": ["These values belong to the calculated collinear order, which may well not be the real one, and another order would have others.", "The values leave out spin–orbit coupling.", "The remaining notes are on the crystal's structure and ground state.", "A partly filled 5f shell has several states in r²SCAN, and a calculation can end in one that is up to 0.1 eV per atom above the lowest, with another gap and another ranking of the magnetic orders. In our tests, r²SCAN's volumes for metals with moments on plutonium ran from 6% too small to 10% too large.", "The moments on plutonium are the spins alone, without the orbital moment, which opposes the spin and is usually as large or larger. The real moments on plutonium, and their order, may be quite different, and in many such metals they vanish. With five 5f electrons plutonium's real moment is about 1 μB at most, and with six it is zero, so a larger spin here doesn't mean a larger real moment.", "DFT can miss strong correlation in the 5f bands of plutonium, so the real states at the Fermi level may be quite different.", "r²SCAN can give a metal moments that are too large, or that the real one lacks, and can choose the wrong order."], "caution": "The crystal's structure or ground state is in some doubt; see the notes after the results.", "values": {"is_altermagnet": false, "largest_spin_moment_within_a_sphere_μB": 4.22, "best_other_order_less_best_altermagnet_meV_per_magnetic_atom": -81}, "structure": {"cell": {"a": 5.897, "b": 5.326, "c": 6.475}, "sites": [["Pu", "4c", 0.0058, 0.25, 0.157], ["Re", "4c", 0.1816, 0.25, 0.6897], ["B", "8d", 0.1302, 0.5787, 0.4635]], "relaxed_in": "r²SCAN", "starting_structure": "a calculated one from the Materials Project"}, "ground_state": {"method": "r²SCAN", "program": "dft", "energy_above_hull_meV_per_atom": 31, "magnetic_order": "antiferromagnetic"}, "notes_on_the_results": {"notes": ["In the calculated order, spins are opposed in all of the Pu–Pu pairs at 3.18 Å and in half at 3.35 Å. The real crystal's pattern can be another.", "It isn't an altermagnet, since a translation takes one spin's atoms to the other's, which makes the two spins' bands the same at every k-point. Of the orders that were searched, the best altermagnet lies 81 meV per Pu higher. That compares the best order of each sort on the structure and k-points of the search's rougher runs, and so leaves out what each gains by relaxing.", "The remaining notes are on the crystal's structure and ground state.", "In its magnetic order, a distortion strains the crystal by up to 0.3% and shifts atoms by up to 0.02 Å, which is averaged out in the structure that is given."]}}